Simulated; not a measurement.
{"formula": "K3Y2ScO6", "space_group": "C2/m", "property": "relaxed structure and formation energy", "method": {"name": "r²SCAN", "program": "dft", "known_error": "On oxides and halides in our tests, it missed measured formation enthalpies by 0.07 eV per atom and volumes by 1% on average. Its competing phases and elements may have used any of our builds. Put on one zero, their energies agreed within 0.13 meV per atom in nine of ten, but about one magnetic run in fifty ended in another state."}, "notes": ["A learned potential took the relaxation's first steps, and DFT finished it. No distortion of lower symmetry was looked for, except any that an order of spins or orbitals brings, so the crystal may be unstable against one.", "The hull is built from a list of measured and predicted phases of these elements, in the same method. Most of those were relaxed by a learned potential and then loosely by DFT, which in a few left the potential's cell as it was.", "In our tests the cohesive energies of 22 transition metals missed by 0.4 eV per atom on average, and a compound carries its elements' errors in proportion.", "A label such as K1 counts that element's sites, in the structure's order.", "Our list of phases has no other structure of this formula, so none was compared.", "The gap in r²SCAN is typically 20 to 30% too narrow, by our tests."], "structure": {"cell": {"a": 5.848, "b": 10.13, "c": 6.467, "beta": 107.52}, "sites": [["K", "2a", 0, 0, 0], ["K", "4g", 0, 0.3357, 0], ["Y", "4h", 0, 0.1668, 0.5], ["Sc", "2d", 0, 0.5, 0.5], ["O", "4i", 0.2421, 0, 0.6829], ["O", "8j", 0.2204, 0.3406, 0.6834]], "relaxed_in": "r²SCAN", "before_relaxation": {"source": "a calculated one from the Alexandria database", "space_group": "C2/m", "cell": {"a": 5.907, "b": 10.232, "c": 6.536, "beta": 107.51}, "sites": [["K", "2a", 0, 0, 0], ["K", "4g", 0, 0.3357, 0], ["Y", "4h", 0, 0.1668, 0.5], ["Sc", "2d", 0, 0.5, 0.5], ["O", "4i", 0.2421, 0, 0.6827], ["O", "8j", 0.2204, 0.3406, 0.6833]]}}, "values": {"formation_energy_eV_per_atom": -3.005, "energy_above_hull_meV_per_atom": 13, "cohesive_energy_eV_per_atom": 5.66, "band_gap_eV": 4.4, "gap_is_direct": false, "least_direct_gap_eV": 4.52, "density_g_per_cm3": 3.96, "volume_Å3_per_atom": 15.22, "magnetic_order": "none", "dimensions_of_bonding": 3, "is_polar": false, "nearest_neighbours_Å": {"Sc–O": 2.18, "Y–O": 2.29, "K–O": 2.72}, "neighbours": {"K1": "6 O (4 at 2.73 and 2 at 2.82 Å) [KO₆ octahedron, angles 73 to 107°]", "K2": "6 O (2 at 2.72, 2 at 2.73 and 2 at 2.84 Å) [KO₆ octahedron, angles 73 to 106°]", "Y": "6 O at 2.29 Å [YO₆ octahedron, angles 79 to 98°]", "Sc": "6 O at 2.18 Å [ScO₆ octahedron, angles 84 to 96°]", "O1": "1 Sc at 2.18 Å, 2 Y at 2.29 Å and 3 K (2 at 2.72 and 1 at 2.82 Å)", "O2": "1 Sc at 2.18 Å, 2 Y at 2.29 Å and 3 K (2 at 2.73 and 1 at 2.84 Å)"}, "shortest_distances_of_other_pairs_Å": {"K–K": 3.33, "Y–Y": 3.38, "Y–Sc": 3.38, "K–Sc": 3.64, "K–Y": 3.65}, "lowest_mixture_of_other_formulas": [{"formula": "KYO2", "space_group": "R-3m", "share_of_atoms": 0.667, "formation_energy_eV_per_atom": -3.015, "structure_is_from": "the Materials Project"}, {"formula": "KScO2", "space_group": "R-3m", "share_of_atoms": 0.333, "formation_energy_eV_per_atom": -3.025, "structure_is_from": "the Materials Project"}], "energy_above_that_mixture_meV_per_atom": 13}, "notes_on_the_results": {"notes": ["Through its 6 O, Y shares edges with 3 Y and 3 Sc. Through its 6 O, Sc shares edges with 6 Y. That count leaves out K.", "The formation energy is relative to bcc K, hcp Y (ferromagnetic in r²SCAN, unlike the real metal; the moments lower that metal by about 40 meV per Y atom), hcp Sc (ferromagnetic in r²SCAN, unlike the real metal; the moments lower that metal by about 40 meV per Sc atom) and O₂ molecules.", "No moments survive from a start with parallel spins.", "The band gap is indirect, from Γ to the zone-boundary point k = (0, 1, 0). The least direct gap lies at the zone-boundary point k = (0.5, 0.5, −0.5). Here k is in the reciprocal axes of the conventional cell."]}, "run_times": {"relaxation_and_ground_state": ["The learned potential PET-MAD, first guess at the structure, which DFT may not use (12 atoms): 18 s on 4 vCPUs (AMD EPYC).", "r²SCAN single point, 2 runs (12 atoms): 15 s (60 k-points, spin-polarised) and 26 s (245 k-points) on 4 vCPUs (Intel Xeon).", "r²SCAN relaxation (12 atoms, 60 k-points, 5 steps): 17 s on 4 vCPUs (Intel Xeon).", "r²SCAN single point with band energies (12 atoms, 60 k-points, bands at 119 k-points): 10 s on 16 vCPUs (Intel Xeon).", "r²SCAN single point with band energies, 2 runs (12 atoms, 60 k-points): 11 s (bands at 27 k-points) and 19 s (bands at 63 k-points) on 4 vCPUs (Intel Xeon).", "Together these used 9.7 vCPU-minutes."]}}